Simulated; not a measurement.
{"material": "TiN(001) on ScPO₄(100) (zircon structure)", "family": "metal films on oxides and halides", "design": {"metal": "TiN(001)", "substrate": "ScPO4(100)"}, "interface": "TiN(001) on ScPO₄(100) (zircon structure)", "metal_structure": "rock salt", "model": "A clean film on a clean face, at 0 K. It is strained to a common cell with at least six of its atoms to a layer, and never to a smaller one or a multiple of that, even where the two lattices match, so it usually meets the face at many different sites. The work of adhesion is the work to part them, or twice the metal's surface energy if that is less. The contact angle follows from it by the Young–Dupré equation.", "method": "r²SCAN+rVV10 with PAW at 450 eV, in the DFT code. The learned potential PET-MAD searched for the face's reconstruction and the film's placing, and DFT relaxed the lowest that it found, with the ceramic's lower half held and the film's outer layers rigid. There is no dipole correction. Each material's crystal and surface energy, and an insulator's band edges, were calculated once beforehand, and aren't among this design's timed runs.", "check_against_measurements": {"summary": "The work of adhesion was compared with published wetting, mostly read at second hand (Harding 1970, Ogino 1973, Li 1992, Gladkikh 2015, and others). Nearly all is of liquid drops, whose works were divided by 0.78, the median ratio of the liquids' measured tensions to the calculated surface energies. On 46 pairs, changes were 0.73 J/m² off, against 0.84 for predicting none, but changes of substrate alone were no better than predicting none, and Fe, Co and Ni on silica came out about 1 J/m² too low. So the least change is supported only for a change of metal. A single contact angle, fitted to all pairs, does better, at 0.60. Pairs that reacted in the laboratory were left out, though some are allowed here, such as Ti on MgO. The angle was not scored, and the height and the barrier are unchecked. Three pairs that were found later, on Y₂O₃ and BaTiO₃, were missed by 0.4 to 0.6 J/m², and leave those figures nearly as they are. Only 16 of the listed crystals were compared, so the rest are unchecked, as are films of Sb, Bi and compounds.", "properties": {"work of adhesion": {"bar": "missed, with an error in a change of 0.73 J/m² where at most 0.45 was allowed, and 73% of signs right where 80% were needed", "least_change_taken_as_resolved": "0.8 J/m²"}}, "failed": {"a work of adhesion's change between two substrates": "an error in a change of 0.68 J/m², against a bar of 0.45 and 0.60 for predicting no change"}}, "warnings": ["The film is perfectly ordered, and none of its elements is let gather at a face. Its contact angle is only formal."], "work_of_adhesion_J_per_m2": 0.8, "work_to_part_J_per_m2": 0.8, "work_to_part_before_sides_relax_J_per_m2": 1.08, "work_to_part_by_PET_MAD_J_per_m2": 0.58, "given_back_as_sides_relax_J_per_m2": {"film": 0.13, "ceramic": 0.15}, "contact_angle_degrees": 123, "metal_surface_energy_J_per_m2": 1.78, "ceramic_surface_energy_mean_of_both_faces_J_per_m2": 0.94, "first_layer_above_highest_ceramic_atom_angstrom": 2.11, "first_layer_to_nearest_ceramic_atom": {"N–O": {"least_angstrom": 2.57, "mean_angstrom": 2.84, "film_atoms": 13, "film_atoms_near_the_least": 9, "near_means_within_angstrom": 0.35}, "N–Sc": {"least_angstrom": 3.09, "mean_angstrom": 3.7, "film_atoms": 13, "film_atoms_near_the_least": 4, "near_means_within_angstrom": 0.35}, "N–P": {"least_angstrom": 3.41, "mean_angstrom": 3.75, "film_atoms": 13, "film_atoms_near_the_least": 8, "near_means_within_angstrom": 0.35}, "Ti–O": {"least_angstrom": 2.13, "mean_angstrom": 2.77, "film_atoms": 13, "film_atoms_near_the_least": 6, "near_means_within_angstrom": 0.35}, "Ti–Sc": {"least_angstrom": 3.56, "mean_angstrom": 3.84, "film_atoms": 13, "film_atoms_near_the_least": 9, "near_means_within_angstrom": 0.35}, "Ti–P": {"least_angstrom": 3.33, "mean_angstrom": 3.73, "film_atoms": 13, "film_atoms_near_the_least": 6, "near_means_within_angstrom": 0.35}}, "in_the_top_angstrom_of_a_cell_of_the_bare_face": "2 O", "area_angstrom2": 114.0, "film_principal_strains": [0.0308, -0.0467], "angle_as_laid_between_film_shortest_in_plane_bond_and_face_shortest_repeat_degrees": 14.1, "k_mesh": [4, 2, 1], "electron_barrier_with_HSE06_edges_eV": 1.14, "ceramic_HSE06_gap_on_its_mesh_eV": 6.75, "barrier_range_over_the_middle_atoms_eV": 0.24, "barrier_definition": "The bulk's HSE06 conduction edge, lined up on the electrostatic potential at the slab's middle atoms, less the slab's r²SCAN+rVV10 Fermi level. The range is the span of those atoms' line-ups. That span is between single sites of a thin, relaxed slab, and isn't the mean's error. In 173 test designs the innermost atoms alone moved the mean by at most about 0.25 eV.", "bulk_HSE06_and_r2SCAN_edges_seconds_on_16_CPUs": 99, "crystals": ["ScPO₄ is indexed in I41/amd, with a = 6.565 Å, c = 5.790 Å, as DFT relaxed it. It started from the Crystallography Open Database's entry 9001949, which PET-MAD relaxed first."], "structure_relaxed_by_PET_MAD": {"cell_angstrom": [[0.0, 6.565, 0.0], [-17.369, 0.0, 0.0], [0.0, 0.0, 28.629]], "elements": ["O", "O", "O", "O", "O", "O", "Sc", "Sc", "Sc", "Sc", "Sc", "Sc", "P", "P", "P", "O", "O", "O", "P", "P", "P", "O", "O", "O", "O", "O", "O", "O", "O", "O", "O", "O", "O", "O", "O", "O", "O", "O", "O", "O", "O", "O", "Sc", "Sc", "Sc", "Sc", "Sc", "Sc", "P", "P", "P", "P", "P", "P", "O", "O", "O", "O", "O", "O", "O", "O", "O", "O", "O", "O", "O", "O", "O", "O", "O", "O", "O", "O", "O", "O", "O", "O", "Sc", "Sc", "Sc", "Sc", "Sc", "Sc", "P", "P", "P", "P", "P", "P", "O", "O", "O", "O", "O", "O", "O", "O", "O", "O", "O", "O", "O", "O", "O", "O", "O", "O", "Ti", "Ti", "Ti", "Ti", "Ti", "Ti", "Ti", "Ti", "Ti", "Ti", "Ti", "Ti", "Ti", "N", "N", "N", "N", "N", "N", "N", "N", "N", "N", "N", "N", "N", "Ti", "Ti", "Ti", "Ti", "Ti", "Ti", "Ti", "Ti", "Ti", "Ti", "Ti", "Ti", "Ti", "N", "N", "N", "N", "N", "N", "N", "N", "N", "N", "N", "N", "N", "Ti", "Ti", "Ti", "Ti", "Ti", "Ti", "Ti", "Ti", "Ti", "Ti", "Ti", "Ti", "Ti", "N", "N", "N", "N", "N", "N", "N", "N", "N", "N", "N", "N", "N", "Ti", "Ti", "Ti", "Ti", "Ti", "Ti", "Ti", "Ti", "Ti", "Ti", "Ti", "Ti", "Ti", "N", "N", "N", "N", "N", "N", "N", "N", "N", "N", "N", "N", "N"], "positions_angstrom": [[-7.631, 0.001, 5.501], [-1.841, 0.001, 5.501], [-13.421, 0.001, 5.501], [-8.291, 3.282, 5.5], [-2.501, 3.282, 5.5], [-14.081, 3.282, 5.5], [-10.039, 3.284, 6.745], [-4.249, 3.284, 6.745], [-15.829, 3.284, 6.745], [-11.672, 0.0, 6.744], [-5.882, 0.0, 6.744], [-0.093, 0.0, 6.744], [-8.678, 0.0, 6.591], [-2.889, 0.0, 6.591], [-14.468, 0.0, 6.591], [-9.703, 5.397, 6.571], [-3.914, 5.397, 6.571], [-15.493, 5.397, 6.571], [-7.244, 3.283, 6.59], [-1.454, 3.283, 6.59], [-13.033, 3.283, 6.59], [-9.701, 1.169, 6.576], [-3.911, 1.169, 6.576], [-15.491, 1.169, 6.576], [-6.219, 2.115, 6.573], [-0.43, 2.115, 6.573], [-12.009, 2.115, 6.573], [-6.22, 4.452, 6.573], [-0.43, 4.452, 6.573], [-12.01, 4.452, 6.573], [-7.774, 6.563, 7.872], [-1.984, 6.563, 7.872], [-13.564, 6.563, 7.872], [-8.148, 3.284, 7.872], [-2.358, 3.284, 7.872], [-13.938, 3.284, 7.872], [-11.112, 6.564, 8.785], [-5.323, 6.564, 8.785], [-16.902, 6.564, 8.785], [-10.6, 3.283, 8.785], [-4.81, 3.283, 8.785], [-16.39, 3.283, 8.785], [-7.237, 0.0, 9.972], [-1.448, 0.0, 9.972], [-13.027, 0.0, 9.972], [-8.685, 3.282, 9.972], [-2.895, 3.282, 9.972], [-14.474, 3.282, 9.972], [-11.58, 3.282, 9.972], [-5.79, 3.282, 9.972], [-0.0, 3.282, 9.972], [-10.132, 0.0, 9.972], [-4.342, 0.0, 9.972], [-15.922, 0.0, 9.972], [-6.765, 4.47, 9.972], [-0.975, 4.47, 9.972], [-12.554, 4.47, 9.972], [-9.157, 5.378, 9.972], [-3.367, 5.378, 9.972], [-14.947, 5.378, 9.972], [-6.765, 2.095, 9.972], [-0.975, 2.095, 9.972], [-12.554, 2.095, 9.972], [-9.157, 1.187, 9.972], [-3.367, 1.187, 9.972], [-14.947, 1.187, 9.972], [-10.598, 3.274, 11.17], [-4.831, 3.298, 11.198], [-16.401, 3.298, 11.18], [-11.1, -0.014, 11.181], [-5.301, -0.015, 11.198], [-16.902, 0.011, 11.171], [-8.138, 3.308, 12.128], [-2.383, 3.343, 12.175], [-13.953, 3.259, 12.127], [-7.754, 6.505, 12.176], [-1.998, 6.54, 12.129], [-13.552, 6.592, 12.126], [-10.081, 3.254, 13.17], [-4.295, 3.3, 13.223], [-15.865, 3.312, 13.163], [-11.633, 6.539, 13.164], [-5.836, 6.55, 13.223], [-0.048, 6.596, 13.171], [-8.698, 6.55, 13.4], [-2.867, 6.611, 13.405], [-14.512, 6.569, 13.334], [-7.265, 3.237, 13.401], [-1.433, 3.299, 13.395], [-12.986, 3.282, 13.331], [-9.721, 1.139, 13.33], [-3.905, 1.198, 13.388], [-15.491, 1.203, 13.376], [-6.227, 2.086, 13.386], [-0.41, 2.146, 13.324], [-12.007, 2.083, 13.369], [-9.688, 5.364, 13.484], [-3.872, 5.422, 13.549], [-15.532, 5.407, 13.286], [-6.262, 4.427, 13.542], [-0.445, 4.486, 13.476], [-11.968, 4.445, 13.28], [-7.687, 6.627, 14.547], [-1.783, 6.717, 14.478], [-13.577, 6.483, 14.522], [-8.345, 3.134, 14.48], [-2.437, 3.223, 14.548], [-13.913, 3.371, 14.525], [-7.736, 6.693, 16.769], [-6.389, 4.178, 16.903], [-5.063, 8.211, 16.928], [-11.731, 7.718, 16.911], [-10.405, 5.19, 16.908], [-9.024, 9.258, 16.808], [-14.37, 6.216, 16.793], [-13.125, 3.643, 16.791], [-18.471, 7.166, 16.81], [-17.09, 4.669, 16.909], [-15.765, 8.705, 16.91], [-21.106, 5.679, 16.902], [-19.759, 9.73, 16.768], [-5.714, 6.204, 16.688], [-4.409, 3.659, 16.687], [-20.453, 7.695, 16.773], [-9.743, 7.205, 16.701], [-8.392, 4.695, 16.779], [-7.038, 8.733, 16.774], [-12.379, 5.697, 16.769], [-11.062, 9.739, 16.641], [-16.429, 6.689, 16.644], [-15.112, 4.167, 16.767], [-13.746, 8.214, 16.794], [-19.1, 5.167, 16.779], [-17.748, 9.224, 16.702], [-7.085, 8.71, 18.909], [-5.748, 6.193, 18.898], [-4.38, 3.666, 18.897], [-11.074, 9.731, 18.871], [-9.714, 7.224, 18.888], [-8.398, 4.687, 18.91], [-13.748, 8.213, 18.912], [-12.426, 5.673, 18.899], [-17.783, 9.2, 18.889], [-16.424, 6.693, 18.872], [-15.07, 4.185, 18.898], [-20.412, 7.714, 18.908], [-19.099, 5.173, 18.91], [-7.732, 6.7, 18.866], [-6.392, 4.171, 18.891], [-5.062, 8.212, 18.898], [-11.735, 7.709, 18.886], [-10.404, 5.191, 18.887], [-9.069, 9.234, 18.86], [-14.417, 6.195, 18.86], [-13.076, 3.664, 18.86], [-18.424, 7.19, 18.861], [-17.089, 4.668, 18.888], [-15.759, 8.715, 18.885], [-21.101, 5.688, 18.89], [-19.76, 9.724, 18.866], [-7.733, 6.699, 21.016], [-6.397, 4.174, 21.016], [-5.061, 8.214, 21.016], [-11.741, 7.709, 21.016], [-10.405, 5.184, 21.016], [-9.069, 9.224, 21.016], [-14.414, 6.194, 21.016], [-13.078, 3.669, 21.016], [-18.422, 7.204, 21.016], [-17.086, 4.679, 21.016], [-15.75, 8.719, 21.016], [-21.094, 5.689, 21.016], [-19.758, 9.729, 21.016], [-5.729, 6.194, 21.016], [-4.393, 3.669, 21.016], [-20.426, 7.709, 21.016], [-9.737, 7.204, 21.016], [-8.401, 4.679, 21.016], [-7.065, 8.719, 21.016], [-12.41, 5.689, 21.016], [-11.073, 9.729, 21.016], [-16.418, 6.699, 21.016], [-15.082, 4.174, 21.016], [-13.746, 8.214, 21.016], [-19.09, 5.184, 21.016], [-17.754, 9.224, 21.016], [-7.065, 8.719, 23.129], [-5.729, 6.194, 23.129], [-4.393, 3.669, 23.129], [-11.073, 9.729, 23.129], [-9.737, 7.204, 23.129], [-8.401, 4.679, 23.129], [-13.746, 8.214, 23.129], [-12.41, 5.689, 23.129], [-17.754, 9.224, 23.129], [-16.418, 6.699, 23.129], [-15.082, 4.174, 23.129], [-20.426, 7.709, 23.129], [-19.09, 5.184, 23.129], [-7.733, 6.699, 23.129], [-6.397, 4.174, 23.129], [-5.061, 8.214, 23.129], [-11.741, 7.709, 23.129], [-10.405, 5.184, 23.129], [-9.069, 9.224, 23.129], [-14.414, 6.194, 23.129], [-13.078, 3.669, 23.129], [-18.422, 7.204, 23.129], [-17.086, 4.679, 23.129], [-15.75, 8.719, 23.129], [-21.094, 5.689, 23.129], [-19.758, 9.729, 23.129]]}, "structure_relaxed_by_DFT": {"cell_angstrom": [[0.0, 6.565, 0.0], [-17.369, 0.0, 0.0], [0.0, 0.0, 28.629]], "elements": ["O", "O", "O", "O", "O", "O", "Sc", "Sc", "Sc", "Sc", "Sc", "Sc", "P", "P", "P", "O", "O", "O", "P", "P", "P", "O", "O", "O", "O", "O", "O", "O", "O", "O", "O", "O", "O", "O", "O", "O", "O", "O", "O", "O", "O", "O", "Sc", "Sc", "Sc", "Sc", "Sc", "Sc", "P", "P", "P", "P", "P", "P", "O", "O", "O", "O", "O", "O", "O", "O", "O", "O", "O", "O", "O", "O", "O", "O", "O", "O", "O", "O", "O", "O", "O", "O", "Sc", "Sc", "Sc", "Sc", "Sc", "Sc", "P", "P", "P", "P", "P", "P", "O", "O", "O", "O", "O", "O", "O", "O", "O", "O", "O", "O", "O", "O", "O", "O", "O", "O", "Ti", "Ti", "Ti", "Ti", "Ti", "Ti", "Ti", "Ti", "Ti", "Ti", "Ti", "Ti", "Ti", "N", "N", "N", "N", "N", "N", "N", "N", "N", "N", "N", "N", "N", "Ti", "Ti", "Ti", "Ti", "Ti", "Ti", "Ti", "Ti", "Ti", "Ti", "Ti", "Ti", "Ti", "N", "N", "N", "N", "N", "N", "N", "N", "N", "N", "N", "N", "N", "Ti", "Ti", "Ti", "Ti", "Ti", "Ti", "Ti", "Ti", "Ti", "Ti", "Ti", "Ti", "Ti", "N", "N", "N", "N", "N", "N", "N", "N", "N", "N", "N", "N", "N", "Ti", "Ti", "Ti", "Ti", "Ti", "Ti", "Ti", "Ti", "Ti", "Ti", "Ti", "Ti", "Ti", "N", "N", "N", "N", "N", "N", "N", "N", "N", "N", "N", "N", "N"], "positions_angstrom": [[-7.631, 0.001, 5.501], [-1.841, 0.001, 5.501], [-13.421, 0.001, 5.501], [-8.291, 3.282, 5.5], [-2.501, 3.282, 5.5], [-14.081, 3.282, 5.5], [-10.039, 3.284, 6.745], [-4.249, 3.284, 6.745], [-15.829, 3.284, 6.745], [-11.672, 0.0, 6.744], [-5.882, 0.0, 6.744], [-0.093, 0.0, 6.744], [-8.678, 0.0, 6.591], [-2.889, 0.0, 6.591], [-14.468, 0.0, 6.591], [-9.703, 5.397, 6.571], [-3.914, 5.397, 6.571], [-15.493, 5.397, 6.571], [-7.244, 3.283, 6.59], [-1.454, 3.283, 6.59], [-13.033, 3.283, 6.59], [-9.701, 1.169, 6.576], [-3.911, 1.169, 6.576], [-15.491, 1.169, 6.576], [-6.219, 2.115, 6.573], [-0.43, 2.115, 6.573], [-12.009, 2.115, 6.573], [-6.22, 4.452, 6.573], [-0.43, 4.452, 6.573], [-12.01, 4.452, 6.573], [-7.774, 6.563, 7.872], [-1.984, 6.563, 7.872], [-13.564, 6.563, 7.872], [-8.148, 3.284, 7.872], [-2.358, 3.284, 7.872], [-13.938, 3.284, 7.872], [-11.112, 6.564, 8.785], [-5.323, 6.564, 8.785], [-16.902, 6.564, 8.785], [-10.6, 3.283, 8.785], [-4.81, 3.283, 8.785], [-16.39, 3.283, 8.785], [-7.237, 0.0, 9.972], [-1.448, 0.0, 9.972], [-13.027, 0.0, 9.972], [-8.685, 3.282, 9.972], [-2.895, 3.282, 9.972], [-14.474, 3.282, 9.972], [-11.58, 3.282, 9.972], [-5.79, 3.282, 9.972], [-0.0, 3.282, 9.972], [-10.132, 0.0, 9.972], [-4.342, 0.0, 9.972], [-15.922, 0.0, 9.972], [-6.765, 4.47, 9.972], [-0.975, 4.47, 9.972], [-12.554, 4.47, 9.972], [-9.157, 5.378, 9.972], [-3.367, 5.378, 9.972], [-14.947, 5.378, 9.972], [-6.765, 2.095, 9.972], [-0.975, 2.095, 9.972], [-12.554, 2.095, 9.972], [-9.157, 1.187, 9.972], [-3.367, 1.187, 9.972], [-14.947, 1.187, 9.972], [-10.586, 3.27, 11.144], [-4.828, 3.303, 11.177], [-16.388, 3.3, 11.15], [-11.113, -0.017, 11.151], [-5.305, -0.02, 11.177], [-16.916, 0.013, 11.144], [-8.142, 3.329, 12.062], [-2.402, 3.361, 12.072], [-13.959, 3.261, 12.038], [-7.732, 6.485, 12.073], [-1.991, 6.52, 12.061], [-13.542, 6.586, 12.043], [-10.106, 3.241, 13.196], [-4.295, 3.298, 13.313], [-15.855, 3.318, 13.234], [-11.646, 6.53, 13.234], [-5.837, 6.55, 13.313], [-0.027, 6.607, 13.194], [-8.709, 6.548, 13.271], [-2.862, 6.628, 13.331], [-14.518, 6.563, 13.237], [-7.271, 3.22, 13.333], [-1.424, 3.301, 13.27], [-12.986, 3.284, 13.234], [-9.715, 1.139, 13.188], [-3.894, 1.206, 13.292], [-15.476, 1.205, 13.293], [-6.24, 2.078, 13.292], [-0.418, 2.144, 13.188], [-12.027, 2.077, 13.293], [-9.67, 5.351, 13.392], [-3.844, 5.437, 13.549], [-15.535, 5.408, 13.188], [-6.289, 4.412, 13.552], [-0.463, 4.498, 13.387], [-11.968, 4.44, 13.188], [-7.704, 6.649, 14.418], [-1.766, 6.765, 14.39], [-13.587, 6.456, 14.423], [-8.367, 3.083, 14.391], [-2.427, 3.202, 14.418], [-13.921, 3.391, 14.416], [-7.744, 6.703, 16.547], [-6.386, 4.206, 16.624], [-5.061, 8.211, 16.616], [-11.718, 7.73, 16.603], [-10.407, 5.196, 16.594], [-9.015, 9.263, 16.541], [-14.37, 6.213, 16.547], [-13.12, 3.644, 16.551], [-18.477, 7.159, 16.542], [-17.084, 4.661, 16.595], [-15.772, 8.692, 16.602], [-21.105, 5.65, 16.624], [-19.748, 9.718, 16.547], [-5.708, 6.206, 16.376], [-4.414, 3.651, 16.378], [-20.455, 7.689, 16.569], [-9.722, 7.221, 16.479], [-8.389, 4.707, 16.568], [-7.037, 8.733, 16.568], [-12.396, 5.677, 16.561], [-11.066, 9.743, 16.334], [-16.425, 6.679, 16.335], [-15.095, 4.181, 16.562], [-13.745, 8.211, 16.582], [-19.102, 5.149, 16.569], [-17.77, 9.201, 16.478], [-7.075, 8.717, 18.649], [-5.74, 6.193, 18.616], [-4.382, 3.663, 18.616], [-11.068, 9.731, 18.589], [-9.715, 7.222, 18.614], [-8.397, 4.688, 18.655], [-13.746, 8.211, 18.663], [-12.417, 5.681, 18.633], [-17.776, 9.2, 18.613], [-16.422, 6.691, 18.589], [-15.074, 4.176, 18.634], [-20.416, 7.704, 18.649], [-19.094, 5.168, 18.656], [-7.73, 6.703, 18.63], [-6.39, 4.171, 18.628], [-5.061, 8.211, 18.613], [-11.732, 7.707, 18.608], [-10.405, 5.192, 18.603], [-9.068, 9.236, 18.612], [-14.416, 6.193, 18.619], [-13.075, 3.664, 18.62], [-18.423, 7.185, 18.612], [-17.086, 4.665, 18.603], [-15.76, 8.715, 18.608], [-21.101, 5.685, 18.628], [-19.761, 9.718, 18.63], [-7.733, 6.696, 20.757], [-6.397, 4.171, 20.757], [-5.061, 8.211, 20.757], [-11.741, 7.706, 20.757], [-10.405, 5.181, 20.757], [-9.069, 9.221, 20.757], [-14.414, 6.191, 20.757], [-13.078, 3.666, 20.757], [-18.422, 7.201, 20.757], [-17.086, 4.676, 20.757], [-15.75, 8.716, 20.757], [-21.094, 5.686, 20.757], [-19.758, 9.726, 20.757], [-5.729, 6.191, 20.757], [-4.393, 3.666, 20.757], [-20.426, 7.706, 20.757], [-9.737, 7.201, 20.757], [-8.401, 4.676, 20.757], [-7.065, 8.716, 20.757], [-12.41, 5.686, 20.757], [-11.073, 9.726, 20.757], [-16.418, 6.696, 20.757], [-15.082, 4.171, 20.757], [-13.746, 8.211, 20.757], [-19.09, 5.181, 20.757], [-17.754, 9.221, 20.757], [-7.065, 8.716, 22.87], [-5.729, 6.191, 22.87], [-4.393, 3.666, 22.87], [-11.073, 9.726, 22.87], [-9.737, 7.201, 22.87], [-8.401, 4.676, 22.87], [-13.746, 8.211, 22.87], [-12.41, 5.686, 22.87], [-17.754, 9.221, 22.87], [-16.418, 6.696, 22.87], [-15.082, 4.171, 22.87], [-20.426, 7.706, 22.87], [-19.09, 5.181, 22.87], [-7.733, 6.696, 22.87], [-6.397, 4.171, 22.87], [-5.061, 8.211, 22.87], [-11.741, 7.706, 22.87], [-10.405, 5.181, 22.87], [-9.069, 9.221, 22.87], [-14.414, 6.191, 22.87], [-13.078, 3.666, 22.87], [-18.422, 7.201, 22.87], [-17.086, 4.676, 22.87], [-15.75, 8.716, 22.87], [-21.094, 5.686, 22.87], [-19.758, 9.726, 22.87]]}, "run_times": ["search of a film's placings with PET-MAD (212 atoms): 229 s on 16 vCPUs (AMD EPYC).", "r²SCAN+rVV10 relaxation of a slab, 5 runs (104 to 212 atoms): 45 to 2,235 s each on 16 vCPUs (AMD EPYC, Intel Xeon).", "r²SCAN+rVV10 levels of a slab (212 atoms): 133 s on 16 vCPUs (AMD EPYC)."]}